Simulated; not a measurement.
{"formula": "Sc2S3", "space_group": "C2/m", "property": "point defect", "of": {"defect": "interstitial Li"}, "method": {"name": "r²SCAN supercell at one k-point, searched from several starting structures in PBEsol, corrected for its size, and set against HSE06's band edges", "program": "VASP 6.6.1, with our DFT code for the band edges and the permittivity, and pydefect 0.10.1 for the correction"}, "notes": ["Charges from +1 to −1 were calculated, in a supercell of 50 atoms whose images lie 10.4 Å apart. There, at one mean-value k-point, away from Γ, VASP relaxed eight defect structures with PBEsol, and then, with r²SCAN, the best at each charge that the defect held. A relaxation stops, often at its first step in the second functional, once it is predicted to gain under 4 meV more in the first or 8 meV in the second, and that gain is counted. One that runs out of steps may have up to 50 meV left. The size correction (after Kumagai and Oba) uses a static permittivity of 20 to 22 by axis.", "Only its likeliest places were calculated, so a lower one may have been missed. Only the nearest neighbours are listed, so longer bonds may be left out.", "The remaining notes are on the crystal's structure and ground state.", "The gap in r²SCAN is typically 20 to 30% too narrow, by our tests."], "caution": "Some of these results are doubtful; see the notes after them.", "structure": {"cell": {"a": 6.404, "b": 11.076, "c": 6.37, "beta": 109.55}, "sites": [["Sc", "2a", 0, 0, 0], ["Sc", "2d", 0, 0.5, 0.5], ["Sc", "4g", 0, 0.3328, 0], ["S", "4i", 0.2622, 0, 0.7556], ["S", "8j", 0.2487, 0.338, 0.7595]], "relaxed_in": "r²SCAN", "starting_structure": "a calculated one from the Materials Project"}, "values": {"host_band_gap_eV": 1.92, "stable_charges": [1, 0], "transition_levels": [{"charges": "+1/0", "above_valence_band_eV": 1.9, "below_conduction_band_eV": 0.01, "kind": "shallow donor"}], "formation_energy_with_fermi_level_at_valence_band_top_eV": {"+1": -1.91, "0": -0.01}, "formation_energy_with_fermi_level_in_mid_gap_eV": -0.95, "growth_for_these_energies": {"favours_the_defect": "most", "chemical_potentials_from_elements_at_0_K_eV": {"Li": -1.68}, "in_equilibrium_with": ["solid Sc₃S₄ (structure by analogy)", "solid LiScS₂ from the Materials Project"]}}, "ground_state": {"method": "r²SCAN", "program": "our DFT code", "energy_above_hull_meV_per_atom": 0, "magnetic_order": "none"}, "notes_on_the_results": {"notes": ["Aligned by the mean electrostatic potential, HSE06's valence-band top lies 0.30 eV below r²SCAN's, and its conduction-band bottom 0.29 eV above r²SCAN's, whose gap is 1.33 eV with the supercell's settings. Unless it is said below, a deep level stays put while those edges move, so its depth changes by that edge's shift.", "The level (+1/0) is shallow: no deeper state of its electron was found by a search that began in PBEsol, and a hydrogen-like model with a calculated band mass of 0.47 free-electron masses binds it by roughly 0.015 eV.", "At a charge of +1, it has 6 S at 2.61 to 2.64 Å.", "From its element at 0 K, whatever else that would form, it costs 1.68 eV less.", "With the Fermi level less than 1.91 eV above the valence-band top its energy is below zero, so it would form until it had pushed the Fermi level back. When neutral it costs about nothing, so it mixes freely with the host.", "Another form of this crystal is 4 meV per atom lower, so this one may be unstable to a distortion that this supercell can't hold."], "on_the_method": {"known_error": "This sort of defect wasn't checked systematically, but donors' levels deeper than 0.1 eV were 0.4 eV from measured ones on average, and anion vacancies' 0.6 eV; formation energies were 0.5 eV off for Schottky and Frenkel pairs, nearly all in halides, and a like calculation of neutral oxygen vacancies was 0.8 eV off."}}, "run_times": {"this_property": ["Our DFT code, r²SCAN single point (10 atoms, 36 k-points): 8 s on 4 vCPUs (AMD EPYC).", "Our DFT code, HSE06 single point with band energies (10 atoms, 80 k-points, bands at 2 k-points): 86 s on 16 vCPUs (AMD EPYC).", "Our DFT code, r²SCAN single point with band energies (10 atoms, 100 k-points, bands at 4 k-points): 8 s on 4 vCPUs (AMD EPYC).", "Our DFT code, r²SCAN DFPT Γ-point phonons, permittivity and Born charges with their ground state (10 atoms, 80 k-points, further k-points of its own for the field's response): 44 s on 16 vCPUs (AMD EPYC).", "pydefect, finite-size charge corrections, 8 runs: 2 to 3 s each on 4 vCPUs (AMD EPYC), summing to 21 s.", "Its runs, timed or not, include those on the perfect crystal, and any on an element, but not those behind its hull of competing phases."]}}